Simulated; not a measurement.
{"formula": "MnPd4Au", "space_group": "C2/m", "property": "altermagnetism and spin splitting", "method": {"name": "r²SCAN", "program": "dft", "known_error": "Its classing of a given order agreed with a second analysis for all 137 antiferromagnets in our tests, so it is as sure as the calculated order and structure."}, "notes": ["The values leave out spin–orbit coupling.", "The remaining notes are on the crystal's structure and ground state.", "r²SCAN can give a metal moments that are too large, or that the real one lacks, and can choose the wrong order."], "structure": {"cell": {"a": 4.822, "b": 8.38, "c": 4.815, "beta": 108.98}, "sites": [["Mn", "2a", 0, 0, 0], ["Pd", "4g", 0, 0.3326, 0], ["Pd", "4h", 0, 0.1653, 0.5], ["Au", "2d", 0, 0.5, 0.5]], "relaxed_in": "r²SCAN", "starting_structure": "a calculated one from the Alexandria database"}, "values": {"is_altermagnet": false, "largest_spin_moment_within_a_sphere_μB": 4.27}, "ground_state": {"method": "r²SCAN", "program": "dft", "energy_above_hull_meV_per_atom": 8, "magnetic_order": "antiferromagnetic"}, "notes_on_the_results": {"notes": ["In the calculated order, spins are opposed in 3/4 of the Mn–Mn pairs at 4.83 Å and in all at 5.60 Å. The real crystal's pattern can be another.", "It isn't an altermagnet, since a translation takes one spin's atoms to the other's, which makes the two spins' bands the same at every k-point. None of the orders that were searched is one."]}}